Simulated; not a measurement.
{"material": "amorphous ZrO₂ on Si", "family": "amorphous insulators on silicon, germanium and other cubic channels", "design": {"channel": "Si", "host": "Zr", "guest": null, "share": 0.1, "nitrogen": 0}, "what": "one periodic stack of amorphous ZrO₂ and Si(001), with two interfaces", "formula": "Zr37O90Si88", "method": "A stack is periodic, with two abrupt interfaces on Si(001), and has no native oxide, interlayer, hydrogen or fixed charge. The insulator has just enough extra anions to take the electrons of the faces' cut bonds. The insulator was melted and quenched between the faces by the learned potential PET-MAD, with every mass set to 25 u, under restraints that keep the channel whole, its back bonds free of anions, the anions apart and the film unpolarised. Then r²SCAN relaxed it for up to about eight steps at one k-point, with the channel's inner planes held, and lined up the two sides by the potentials at their atoms. The insulator's edges are medians over 6 cells of the glass alone, which PET-MAD quenched and r²SCAN relaxed. They are from PBE0 with 1/ε∞ of exact exchange, in one snapshot of PET-MAD's zero-point and 300 K vibrations. The channel's edges are HSE06's at r²SCAN's lattice, with the valence edge raised as spin–orbit coupling raises r²SCAN's. The code is our DFT code, but for the channel's lattice and spin–orbit shift and the glass's ε∞, which are VASP's.", "check_against_measurements": {"summary": "This method failed its check, against internal photoemission from one group on 12 channels and photoemission from seven groups on silicon. Between channels, a change in the insulator's conduction edge over the channel's valence edge was 0.68 eV off (root mean square), where 0.5 was allowed and predicting no change gives 0.70. A change of insulator was 0.69 eV off for electrons, against 0.64, and 0.87 for holes, against 0.92. Without silica, both were about twice as far off as predicting no change. Against internal photoemission, the conduction edges of insulators other than silica lay 0.5 eV too low on silicon, on average, and 0.5 eV too high on germanium. Barriers for holes were 0.7 eV too high on average, and Al₂O₃'s and HfO₂'s on silicon 0.9 to 2.3 eV too high. Nine of the alloy channels weren't compared, SiGe among them. The channel's gap, which the barrier for electrons subtracts, is unchecked, as are the density, the permittivity and the bonds.", "properties": {}}, "caveats": ["The potential feels no long-range field, and it sets where the ions near the interface end up, and so the interface's dipole. Melting eight pairs again in r²SCAN moved their mean barriers by up to 0.7 eV, and the standard errors leave that out.", "A stack has a gap if r²SCAN gives it over 0.3 eV at its one k-point. The others are averaged in, and the mean is unsound if they are the majority.", "By our own rule, a cell is partly crystallised if its cations' strongest Bragg peak is over half a perfect crystal's. Glassy ones have 0.15 to 0.4 of it, and some lie between.", "The hybrid's gaps of these glasses can miss those of real films by about 2 eV either way. Silica's is 9.9 eV against a measured 8.9 (Afanas'ev and Stesmans, 2000)."], "why_null": "On silicon, melts by this potential put the conduction edges of Al₂O₃, AlN and ZrO₂ 0.9 to 1.7 eV below those from internal photoemission, so such melts' barriers are left null where the cations are mostly Al or mostly Zr.", "against_photoemission": "In this design's mean, the insulator's conduction edge over the channel's valence edge is 0.84 eV below the median of 3 series of measurements (whose values span 1.0 eV), and the barrier for holes is 0.49 eV above the median of 3 series of measurements (whose values span 0.6 eV).", "this_stack": {"electron_barrier_ev": null, "hole_barrier_ev": null, "r2scan_gap_at_one_k_point_ev": 1.245}, "mean_of_all_stacks": {"electron_barrier_ev": null, "hole_barrier_ev": null, "percent_with_a_gap": 100.0}, "partly_crystallised": false, "strongest_bragg_peak_of_the_cations": 0.206, "mean_atom_of_the_channel_faces": {"bonds_to_insulator_anions": 2.0, "bonds_to_insulator_cations": 0.0, "bonds_along_the_face": 0.0, "share_with_under_four_bonds": 0.0}, "largest_force_left_ev_angstrom": 0.124, "quench_ps": 13.8, "structure_from_learned_potential": {"lattice_angstrom": [[10.88, 0.0, 0.0], [0.0, 10.88, 0.0], [0.0, 0.0, 30.453]], "sites_fractional": [["Si", 0.0033, 0.9861, 0.4456], ["Si", 0.2769, 0.2798, 0.4446], ["Si", 0.0225, 0.5267, 0.4463], ["Si", 0.232, 0.7328, 0.445], ["Si", 0.5277, 0.0205, 0.4499], ["Si", 0.7273, 0.2411, 0.4529], ["Si", 0.4897, 0.4832, 0.4429], ["Si", 0.7798, 0.7963, 0.4501], ["Si", 0.1267, 0.3807, 0.4019], ["Si", 0.3788, 0.1238, 0.4049], ["Si", 0.1292, 0.8733, 0.3991], ["Si", 0.3812, 0.6309, 0.4021], ["Si", 0.6302, 0.3731, 0.4008], ["Si", 0.8812, 0.1345, 0.408], ["Si", 0.6332, 0.8852, 0.402], ["Si", 0.8725, 0.6338, 0.406], ["Si", 0.001, 0.2528, 0.359], ["Si", 0.2544, 0.003, 0.3579], ["Si", 0.9983, 0.7491, 0.3572], ["Si", 0.2543, 0.5044, 0.3572], ["Si", 0.5009, 0.2483, 0.3576], ["Si", 0.7579, 0.0103, 0.3584], ["Si", 0.5062, 0.7561, 0.3583], ["Si", 0.7534, 0.5046, 0.3589], ["Si", 0.125, 0.125, 0.3126], ["Si", 0.375, 0.375, 0.3126], ["Si", 0.125, 0.625, 0.3126], ["Si", 0.375, 0.875, 0.3126], ["Si", 0.625, 0.125, 0.3126], ["Si", 0.875, 0.375, 0.3126], ["Si", 0.625, 0.625, 0.3126], ["Si", 0.875, 0.875, 0.3126], ["Si", 0.0, 0.0, 0.2679], ["Si", 0.25, 0.25, 0.2679], ["Si", 0.0, 0.5, 0.2679], ["Si", 0.25, 0.75, 0.2679], ["Si", 0.5, 0.0, 0.2679], ["Si", 0.75, 0.25, 0.2679], ["Si", 0.5, 0.5, 0.2679], ["Si", 0.75, 0.75, 0.2679], ["Si", 0.125, 0.375, 0.2233], ["Si", 0.375, 0.125, 0.2233], ["Si", 0.125, 0.875, 0.2233], ["Si", 0.375, 0.625, 0.2233], ["Si", 0.625, 0.375, 0.2233], ["Si", 0.875, 0.125, 0.2233], ["Si", 0.625, 0.875, 0.2233], ["Si", 0.875, 0.625, 0.2233], ["Si", 0.0, 0.25, 0.1786], ["Si", 0.25, 0.0, 0.1786], ["Si", 0.0, 0.75, 0.1786], ["Si", 0.25, 0.5, 0.1786], ["Si", 0.5, 0.25, 0.1786], ["Si", 0.75, 0.0, 0.1786], ["Si", 0.5, 0.75, 0.1786], ["Si", 0.75, 0.5, 0.1786], ["Si", 0.125, 0.125, 0.134], ["Si", 0.375, 0.375, 0.134], ["Si", 0.125, 0.625, 0.134], ["Si", 0.375, 0.875, 0.134], ["Si", 0.625, 0.125, 0.134], ["Si", 0.875, 0.375, 0.134], ["Si", 0.625, 0.625, 0.134], ["Si", 0.875, 0.875, 0.134], ["Si", 0.9997, 0.0012, 0.0874], ["Si", 0.2475, 0.2493, 0.0892], ["Si", 0.0016, 0.4996, 0.0903], ["Si", 0.2454, 0.7523, 0.0884], ["Si", 0.5017, 0.0016, 0.088], ["Si", 0.746, 0.2481, 0.0878], ["Si", 0.5009, 0.4991, 0.0872], ["Si", 0.7417, 0.7548, 0.0899], ["Si", 0.1203, 0.3718, 0.0443], ["Si", 0.3723, 0.1248, 0.0444], ["Si", 0.1205, 0.8734, 0.0408], ["Si", 0.3702, 0.6268, 0.0443], ["Si", 0.6191, 0.3657, 0.0403], ["Si", 0.87, 0.1234, 0.0423], ["Si", 0.6226, 0.877, 0.0406], ["Si", 0.8671, 0.6233, 0.0502], ["Si", 0.9726, 0.2709, 0.9992], ["Si", 0.269, 0.9839, 0.999], ["Si", 0.9644, 0.7604, 0.0035], ["Si", 0.2641, 0.4797, 0.0017], ["Si", 0.4647, 0.2647, 0.9938], ["Si", 0.7711, 0.9788, 0.9945], ["Si", 0.4703, 0.7712, 0.999], ["Si", 0.7703, 0.4804, 0.004], ["Zr", 0.5099, 0.1165, 0.7086], ["Zr", 0.3415, 0.1209, 0.9025], ["O", 0.8938, 0.0893, 0.7859], ["O", 0.1312, 0.3418, 0.6676], ["O", 0.1491, 0.8822, 0.8313], ["O", 0.2758, 0.1479, 0.581], ["O", 0.2289, 0.6141, 0.665], ["O", 0.1102, 0.3356, 0.5578], ["O", 0.244, 0.052, 0.9523], ["O", 0.4567, 0.9468, 0.5922], ["Zr", 0.5583, 0.7256, 0.7217], ["Zr", 0.5864, 0.3331, 0.8588], ["O", 0.4543, 0.6065, 0.7607], ["Zr", 0.2817, 0.2687, 0.7744], ["O", 0.9052, 0.879, 0.828], ["O", 0.5419, 0.4945, 0.5961], ["Zr", 0.3138, 0.5547, 0.8003], ["O", 0.7473, 0.768, 0.8931], ["O", 0.9698, 0.4756, 0.4925], ["O", 0.9376, 0.0834, 0.8752], ["O", 0.3413, 0.2571, 0.7076], ["Zr", 0.7948, 0.2332, 0.7696], ["O", 0.3494, 0.6556, 0.8521], ["O", 0.1992, 0.4096, 0.8241], ["O", 0.6518, 0.0921, 0.7636], ["O", 0.6625, 0.0522, 0.56], ["O", 0.9477, 0.1406, 0.5424], ["Zr", 0.0259, 0.9634, 0.6912], ["O", 0.6094, 0.286, 0.7121], ["O", 0.2949, 0.5398, 0.5434], ["O", 0.2861, 0.782, 0.4917], ["Zr", 0.2984, 0.3648, 0.5573], ["O", 0.9132, 0.3025, 0.8234], ["O", 0.1328, 0.1748, 0.7761], ["O", 0.4754, 0.476, 0.6898], ["O", 0.21, 0.5157, 0.9541], ["O", 0.244, 0.4428, 0.7459], ["Zr", 0.2553, 0.1843, 0.6502], ["O", 0.9718, 0.5647, 0.6755], ["O", 0.8737, 0.87, 0.9857], ["O", 0.3733, 0.3826, 0.9917], ["Zr", 0.5063, 0.02, 0.8164], ["O", 0.7088, 0.7865, 0.4968], ["O", 0.4748, 0.1807, 0.8518], ["O", 0.9546, 0.8321, 0.6507], ["O", 0.8341, 0.065, 0.6307], ["Zr", 0.9539, 0.4661, 0.5571], ["O", 0.0948, 0.0348, 0.4841], ["O", 0.6819, 0.9865, 0.8397], ["Zr", 0.6286, 0.4191, 0.5393], ["O", 0.8868, 0.7747, 0.7515], ["O", 0.7236, 0.5474, 0.9595], ["O", 0.7429, 0.3022, 0.5023], ["Zr", 0.8072, 0.1679, 0.5805], ["O", 0.9562, 0.564, 0.7764], ["O", 0.6548, 0.279, 0.5903], ["O", 0.238, 0.2471, 0.4953], ["O", 0.5146, 0.7168, 0.5583], ["Zr", 0.0961, 0.6094, 0.9174], ["Zr", 0.2581, 0.8614, 0.7536], ["Zr", 0.7834, 0.9341, 0.7746], ["O", 0.5556, 0.5139, 0.4895], ["O", 0.4647, 0.2879, 0.5412], ["Zr", 0.0222, 0.4517, 0.8256], ["O", 0.9842, 0.6762, 0.96], ["O", 0.7395, 0.0162, 0.9438], ["O", 0.3455, 0.0332, 0.6756], ["Zr", 0.3746, 0.8629, 0.6474], ["O", 0.8728, 0.3807, 0.9866], ["O", 0.7689, 0.5268, 0.5622], ["Zr", 0.061, 0.0548, 0.822], ["O", 0.1924, 0.7632, 0.9153], ["O", 0.4336, 0.3906, 0.8006], ["O", 0.5106, 0.7182, 0.951], ["O", 0.592, 0.9684, 0.6785], ["O", 0.1284, 0.6291, 0.4577], ["O", 0.8415, 0.9763, 0.7113], ["Zr", 0.8455, 0.6165, 0.7223], ["Zr", 0.7984, 0.9427, 0.886], ["O", 0.4949, 0.1869, 0.6414], ["O", 0.2042, 0.1328, 0.8593], ["Zr", 0.61, 0.87, 0.543], ["Zr", 0.6527, 0.6379, 0.6174], ["Zr", 0.5763, 0.3694, 0.6462], ["O", 0.0363, 0.6003, 0.5869], ["O", 0.7275, 0.728, 0.6822], ["Zr", 0.4988, 0.1312, 0.5784], ["O", 0.3321, 0.3607, 0.623], ["O", 0.9938, 0.4355, 0.8916], ["Zr", 0.093, 0.7058, 0.6381], ["O", 0.8991, 0.3332, 0.6056], ["O", 0.7301, 0.2797, 0.8928], ["O", 0.094, 0.1012, 0.6578], ["O", 0.4969, 0.9629, 0.4981], ["O", 0.3815, 0.8854, 0.8031], ["O", 0.508, 0.7217, 0.6509], ["O", 0.7196, 0.4888, 0.6562], ["Zr", 0.9095, 0.264, 0.8958], ["O", 0.6711, 0.3474, 0.7997], ["O", 0.4654, 0.2178, 0.9427], ["O", 0.6236, 0.8427, 0.7652], ["Zr", 0.9557, 0.3807, 0.6659], ["Zr", 0.6369, 0.6383, 0.9152], ["O", 0.4182, 0.9635, 0.8814], ["Zr", 0.0206, 0.75, 0.7999], ["Zr", 0.2958, 0.8226, 0.8676], ["O", 0.1797, 0.849, 0.6834], ["Zr", 0.555, 0.4373, 0.7521], ["O", 0.8748, 0.3218, 0.7198], ["O", 0.0577, 0.6337, 0.8499], ["O", 0.5719, 0.5052, 0.8768], ["Zr", 0.3354, 0.7112, 0.5484], ["O", 0.1967, 0.6982, 0.7724], ["O", 0.6824, 0.5705, 0.7471], ["Zr", 0.7546, 0.9119, 0.6546], ["O", 0.897, 0.8875, 0.4614], ["O", 0.0046, 0.2201, 0.9508], ["O", 0.4014, 0.8247, 0.7148], ["O", 0.6278, 0.13, 0.4598], ["Zr", 0.1238, 0.1495, 0.5349], ["O", 0.4088, 0.1112, 0.7674], ["O", 0.378, 0.3872, 0.4543], ["O", 0.7168, 0.8098, 0.5974], ["Zr", 0.2868, 0.455, 0.6824], ["O", 0.2464, 0.7849, 0.6011], ["O", 0.3713, 0.8784, 0.9873], ["O", 0.0823, 0.9364, 0.7566]]}, "structure_after_r2scan": {"lattice_angstrom": [[10.88, 0.0, 0.0], [0.0, 10.88, 0.0], [0.0, 0.0, 30.453]], "sites_fractional": [["Si", 0.0027, 0.9834, 0.4442], ["Si", 0.2788, 0.2796, 0.4437], ["Si", 0.0244, 0.5267, 0.4453], ["Si", 0.2318, 0.7307, 0.444], ["Si", 0.5296, 0.0207, 0.4501], ["Si", 0.7292, 0.2394, 0.4524], ["Si", 0.4892, 0.4812, 0.4432], ["Si", 0.7818, 0.7951, 0.4489], ["Si", 0.1277, 0.3799, 0.4018], ["Si", 0.3796, 0.1223, 0.4055], ["Si", 0.1293, 0.8718, 0.3985], ["Si", 0.3825, 0.63, 0.4025], ["Si", 0.6303, 0.3723, 0.4014], ["Si", 0.8822, 0.1343, 0.4081], ["Si", 0.6335, 0.8847, 0.4025], ["Si", 0.873, 0.6325, 0.406], ["Si", 0.0013, 0.2527, 0.3586], ["Si", 0.2546, 0.0025, 0.3576], ["Si", 0.998, 0.748, 0.3567], ["Si", 0.255, 0.5041, 0.3571], ["Si", 0.501, 0.2476, 0.3576], ["Si", 0.7576, 0.01, 0.3584], ["Si", 0.5063, 0.7559, 0.3582], ["Si", 0.7532, 0.5039, 0.3587], ["Si", 0.125, 0.125, 0.3126], ["Si", 0.375, 0.375, 0.3126], ["Si", 0.125, 0.625, 0.3126], ["Si", 0.375, 0.875, 0.3126], ["Si", 0.625, 0.125, 0.3126], ["Si", 0.875, 0.375, 0.3126], ["Si", 0.625, 0.625, 0.3126], ["Si", 0.875, 0.875, 0.3126], ["Si", 0.0, 0.0, 0.2679], ["Si", 0.25, 0.25, 0.2679], ["Si", 0.0, 0.5, 0.2679], ["Si", 0.25, 0.75, 0.2679], ["Si", 0.5, 0.0, 0.2679], ["Si", 0.75, 0.25, 0.2679], ["Si", 0.5, 0.5, 0.2679], ["Si", 0.75, 0.75, 0.2679], ["Si", 0.125, 0.375, 0.2233], ["Si", 0.375, 0.125, 0.2233], ["Si", 0.125, 0.875, 0.2233], ["Si", 0.375, 0.625, 0.2233], ["Si", 0.625, 0.375, 0.2233], ["Si", 0.875, 0.125, 0.2233], ["Si", 0.625, 0.875, 0.2233], ["Si", 0.875, 0.625, 0.2233], ["Si", 0.0, 0.25, 0.1786], ["Si", 0.25, 0.0, 0.1786], ["Si", 0.0, 0.75, 0.1786], ["Si", 0.25, 0.5, 0.1786], ["Si", 0.5, 0.25, 0.1786], ["Si", 0.75, 0.0, 0.1786], ["Si", 0.5, 0.75, 0.1786], ["Si", 0.75, 0.5, 0.1786], ["Si", 0.125, 0.125, 0.134], ["Si", 0.375, 0.375, 0.134], ["Si", 0.125, 0.625, 0.134], ["Si", 0.375, 0.875, 0.134], ["Si", 0.625, 0.125, 0.134], ["Si", 0.875, 0.375, 0.134], ["Si", 0.625, 0.625, 0.134], ["Si", 0.875, 0.875, 0.134], ["Si", 0.0005, 0.9995, 0.0875], ["Si", 0.2486, 0.2487, 0.089], ["Si", 0.0024, 0.4984, 0.0905], ["Si", 0.247, 0.7511, 0.0886], ["Si", 0.5027, 0.0007, 0.0878], ["Si", 0.7462, 0.2475, 0.0878], ["Si", 0.5011, 0.4976, 0.0874], ["Si", 0.7432, 0.7536, 0.09], ["Si", 0.1208, 0.3709, 0.0442], ["Si", 0.373, 0.1235, 0.0439], ["Si", 0.1219, 0.8714, 0.0409], ["Si", 0.3707, 0.6244, 0.0444], ["Si", 0.6185, 0.3645, 0.04], ["Si", 0.87, 0.1213, 0.0426], ["Si", 0.624, 0.8748, 0.0404], ["Si", 0.868, 0.6212, 0.0504], ["Si", 0.9724, 0.269, 0.0004], ["Si", 0.2715, 0.98, 0.9995], ["Si", 0.9668, 0.7571, 0.0041], ["Si", 0.264, 0.4787, 0.0019], ["Si", 0.4647, 0.2641, 0.9937], ["Si", 0.7733, 0.9755, 0.995], ["Si", 0.4721, 0.7676, 0.9997], ["Si", 0.7705, 0.479, 0.0047], ["Zr", 0.509, 0.111, 0.7073], ["Zr", 0.3442, 0.1141, 0.9023], ["O", 0.8928, 0.0844, 0.7849], ["O", 0.1334, 0.3346, 0.6682], ["O", 0.1495, 0.8736, 0.8292], ["O", 0.2792, 0.1401, 0.5797], ["O", 0.2341, 0.6086, 0.6641], ["O", 0.1099, 0.3276, 0.5557], ["O", 0.2478, 0.0468, 0.9522], ["O", 0.4592, 0.9428, 0.5926], ["Zr", 0.559, 0.722, 0.7217], ["Zr", 0.5874, 0.3258, 0.8606], ["O", 0.4538, 0.5989, 0.7588], ["Zr", 0.2825, 0.2619, 0.7723], ["O", 0.9068, 0.874, 0.8273], ["O", 0.5507, 0.4866, 0.5985], ["Zr", 0.3131, 0.5467, 0.7987], ["O", 0.749, 0.7622, 0.8928], ["O", 0.9706, 0.4729, 0.4913], ["O", 0.94, 0.0779, 0.8744], ["O", 0.3432, 0.2492, 0.7058], ["Zr", 0.7932, 0.2286, 0.768], ["O", 0.346, 0.6502, 0.8503], ["O", 0.1961, 0.4032, 0.8211], ["O", 0.6524, 0.0846, 0.7632], ["O", 0.6668, 0.0444, 0.5615], ["O", 0.9526, 0.1251, 0.5434], ["Zr", 0.0269, 0.9565, 0.6895], ["O", 0.6181, 0.2778, 0.7127], ["O", 0.2973, 0.5358, 0.543], ["O", 0.2882, 0.7816, 0.4906], ["Zr", 0.2978, 0.3596, 0.5539], ["O", 0.9113, 0.2964, 0.8228], ["O", 0.1355, 0.1657, 0.7758], ["O", 0.4819, 0.462, 0.6881], ["O", 0.2103, 0.5159, 0.9541], ["O", 0.2493, 0.4361, 0.7434], ["Zr", 0.2559, 0.179, 0.6483], ["O", 0.9788, 0.5609, 0.6761], ["O", 0.8767, 0.8673, 0.9867], ["O", 0.3732, 0.3818, 0.9909], ["Zr", 0.5084, 0.0125, 0.8152], ["O", 0.7116, 0.7807, 0.4962], ["O", 0.4774, 0.1726, 0.8511], ["O", 0.9566, 0.8251, 0.6494], ["O", 0.8372, 0.0609, 0.6316], ["Zr", 0.9566, 0.4593, 0.5553], ["O", 0.0968, 0.0288, 0.4829], ["O", 0.683, 0.9789, 0.8398], ["Zr", 0.6316, 0.4149, 0.5388], ["O", 0.8807, 0.7651, 0.752], ["O", 0.7243, 0.5456, 0.9597], ["O", 0.7483, 0.299, 0.5026], ["Zr", 0.8131, 0.1598, 0.5801], ["O", 0.9548, 0.5568, 0.7751], ["O", 0.6609, 0.2725, 0.5897], ["O", 0.2403, 0.2409, 0.4943], ["O", 0.5152, 0.7127, 0.5581], ["Zr", 0.0938, 0.6045, 0.917], ["Zr", 0.2568, 0.8531, 0.7528], ["Zr", 0.7843, 0.9277, 0.7743], ["O", 0.5564, 0.5106, 0.4902], ["O", 0.4684, 0.2842, 0.5417], ["Zr", 0.0193, 0.445, 0.8245], ["O", 0.9853, 0.6736, 0.9601], ["O", 0.7441, 0.0121, 0.9436], ["O", 0.3484, 0.0276, 0.6738], ["Zr", 0.3761, 0.8567, 0.6463], ["O", 0.8739, 0.3798, 0.9876], ["O", 0.7713, 0.5222, 0.5628], ["Zr", 0.0612, 0.0462, 0.821], ["O", 0.1888, 0.7594, 0.9132], ["O", 0.4322, 0.3846, 0.7999], ["O", 0.5122, 0.7142, 0.9515], ["O", 0.5943, 0.9628, 0.6784], ["O", 0.129, 0.6285, 0.4591], ["O", 0.843, 0.9672, 0.7107], ["Zr", 0.8445, 0.6065, 0.721], ["Zr", 0.8005, 0.9364, 0.8861], ["O", 0.4991, 0.1856, 0.6408], ["O", 0.205, 0.1192, 0.8594], ["Zr", 0.6129, 0.8638, 0.5417], ["Zr", 0.6572, 0.6339, 0.6177], ["Zr", 0.5961, 0.3613, 0.6469], ["O", 0.0397, 0.5905, 0.5868], ["O", 0.7285, 0.7233, 0.6818], ["Zr", 0.5024, 0.1258, 0.5777], ["O", 0.3228, 0.3548, 0.62], ["O", 0.9981, 0.4262, 0.8908], ["Zr", 0.096, 0.6979, 0.6373], ["O", 0.9036, 0.3258, 0.6048], ["O", 0.7326, 0.2745, 0.8933], ["O", 0.097, 0.0937, 0.6565], ["O", 0.5007, 0.9631, 0.499], ["O", 0.381, 0.8803, 0.8018], ["O", 0.5103, 0.7155, 0.6509], ["O", 0.735, 0.4856, 0.6581], ["Zr", 0.9122, 0.2562, 0.8962], ["O", 0.67, 0.3395, 0.8003], ["O", 0.468, 0.2184, 0.9419], ["O", 0.6216, 0.8377, 0.7662], ["Zr", 0.9596, 0.3775, 0.665], ["Zr", 0.6367, 0.634, 0.9152], ["O", 0.4195, 0.9559, 0.8807], ["Zr", 0.0182, 0.7414, 0.7987], ["Zr", 0.2953, 0.8176, 0.8667], ["O", 0.1809, 0.8429, 0.6827], ["Zr", 0.5561, 0.4303, 0.7519], ["O", 0.8782, 0.3221, 0.7197], ["O", 0.0493, 0.6272, 0.8494], ["O", 0.5723, 0.4984, 0.8773], ["Zr", 0.3363, 0.7075, 0.5467], ["O", 0.1952, 0.6898, 0.7714], ["O", 0.6811, 0.5641, 0.7469], ["Zr", 0.756, 0.907, 0.6538], ["O", 0.8973, 0.8866, 0.4621], ["O", 0.0031, 0.2161, 0.9518], ["O", 0.4023, 0.82, 0.7143], ["O", 0.6289, 0.13, 0.4613], ["Zr", 0.1282, 0.1395, 0.5336], ["O", 0.4104, 0.1064, 0.7663], ["O", 0.3761, 0.3885, 0.4568], ["O", 0.719, 0.8037, 0.5971], ["Zr", 0.2929, 0.4482, 0.6798], ["O", 0.2482, 0.7796, 0.5999], ["O", 0.3735, 0.8747, 0.9874], ["O", 0.0798, 0.9266, 0.755]]}, "definitions": "The barrier for holes is the channel's valence edge less the insulator's, and that for electrons is the insulator's conduction edge less the channel's. By our own rule, the glass's valence edge passes over one filled level for every 20 anions, which in oxides usually puts it 0.2 to 0.7 eV under the highest, and with nitrogen can put it further. Its conduction edge passes over up to as many empty levels that are spread over fewer than ten atoms.", "run_times": ["r²SCAN and HSE06 on the channel's crystal in our DFT code (8 atoms): 26 s on 16 vCPUs (Intel Xeon).", "melt, quench and vibrations of the glass with PET-MAD, 6 runs (99 atoms): 888 to 1,535 s each on 4 vCPUs (AMD EPYC, Intel Xeon).", "r²SCAN relaxation of the glass in our DFT code, 6 runs (99 atoms): 70 to 394 s each on 16 vCPUs (AMD EPYC, Intel Xeon).", "levels of the glass in our DFT code, once with HSE06 and twice with dielectric-dependent PBE0, 6 runs (99 atoms): 195 to 486 s each on 16 vCPUs (AMD EPYC, Intel Xeon).", "melt and quench of the insulator on the channel with PET-MAD, 10 runs (215 atoms): 505 to 852 s each on 16 vCPUs (AMD EPYC, Intel Xeon).", "r²SCAN relaxation of the stack in our DFT code, 10 runs (215 atoms): 92 to 251 s each on 16 vCPUs (AMD EPYC, Intel Xeon)."]}